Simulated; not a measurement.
{"property": "capture of carriers at a defect's level", "host": "rutile SnO₂", "formula": "SnO2", "space_group": "P4_2/mnm", "defect": "vanadium (V, which isn't a vacancy) on a site of Sn", "symbol": "V_Sn", "level": "(+2/+1)", "series": ["Capture at the levels of V_Sn in rutile SnO₂", "Capture at the (+2/+1) level of V_Sn in rutile SnO₂, alone and with a neighbouring defect", "Capture at the (+2/+1) level of defects on a site of Sn in rutile SnO₂", "Capture at the (+2/+1) level of V on a cation's site, in several hosts"], "method": "Every value is calculated by DFT, and not measured, in our plane-wave PAW DFT code. Each is under its method's name: the screened hybrid HSE06; DD-r²SCAN, which is r²SCAN with a share of 1/ε∞ = 0.243 of unscreened exact exchange; the middle-range hybrid HISS; or plain r²SCAN, whose gap is too narrow. The cell has 120 sites, on r²SCAN's lattice, with one mean-value k-point and smooth cutoffs centred on 510 eV (HSE06 and HISS) and 540 eV (DD-r²SCAN and r²SCAN). Each charge's start came from a search of many sites, shapes and spins in r²SCAN and HSE06. HSE06 relaxed those starts. To find two states that a downhill path joins, one charge's structure is then given the other charge and relaxed. Each method relaxed both states at those spins, and followed each along the line through the minima, with closed shells kept unpolarised. Lower electronic states were searched for at both minima's structures, and not at the other points. The points take a looser SCF tolerance than the default, which moved a test's energy by under 0.2 meV. Where the carrier leaves its orbital on the defect, the difference of the two curves is extended as a straight line. Levels have Kumagai and Oba's correction (Phys. Rev. B 89, 195205), and count from that method's own band edges. The ions beyond the cell are added, as a second vibration that a point charge displaces, to the relaxation energies, Huang–Rhys factors, light, barriers and cross-sections. Cross-sections follow Alkauskas, Yan and Van de Walle (Phys. Rev. B 90, 075202), on each method's anharmonic curves. All take HSE06's electron–phonon coupling with the bands within 26 meV of the edge, uncorrected for the cell's charge, and a point charge's Sommerfeld factor at HSE06's harmonic mean mass. That analysis is by our own code. There is no spin–orbit coupling, dispersion term, vibrational entropy or narrowing of the gap by vibrations.", "lab_check": {"result": "This kind missed most of the marks that were set before it was compared with measurements. Only its levels passed. The figures are HSE06's, mostly for Si, Ge and GaN, and no gate oxide or silicon nitride was checked.", "levels": "Passed in HSE06 and DD-r²SCAN, and missed in the other two. 55 of 57 were found, and missed by 0.13 eV on average (10% of the gap), and by up to 0.67. DD-r²SCAN's missed by 0.13, HISS's by 0.18 and r²SCAN's by 0.28. Differences within a host missed by 0.14 eV, which is 90% of their mean size, though those over 0.2 eV had the right sign in 93% of pairs. The only three in oxides (Ga₂O₃ and ZnO) were all about 0.4 eV too shallow (34 to 71% of their depth). HSE06's gaps of GaN and AlN are 8% too narrow, and the other hybrids' 5 to 16% too wide. Oxides' gaps may be further off.", "relaxation_energies": "Missed. 20 were too large by 0.17 eV on average (53% of the measured mean), as an offset and not a factor, and the other hybrids' were larger still. In GaN about 0.07 eV of that comes from how the measured ones are defined. Changes within a host were good to 28%, and those over 0.1 eV had the right sign in 96% of pairs. Ten phonon energies were 37% too low, largely as they leave out the ions beyond the cell.", "light": "Missed. All 16 energies were too low, by 0.45 eV on average (17%; DD-r²SCAN's missed by 12% and HISS's by 11%) and by up to 1.3 in ZnO, though changes over 0.2 eV within a host all had the right sign. Ten widths in GaN were within 11% on average, but their order was unreliable.", "cross_sections": "Missed badly. 30 of 44 got a value. The 16 that release under three times their relaxation energy were off by a median factor of 10, and by up to 10⁵. The other 14 were off by a median factor of about 6,000, and by up to 10¹⁰ or more, nearly all too low, as were all 7 at attractive centres.", "barriers": "Missed. The cross-sections' own had a value for only 11, which missed by 0.02 eV on average, or as much as their size. Of the 16 classical barriers on the curves, 8 were under 0.1 eV, and the rest were 0.12 to 2.3 eV. So a high barrier or a small cross-section here doesn't show that the real capture is slow."}, "known_error": "A random sample, of 69 levels of 25 defects, was repeated in HSE06 in a cell about twice as large, at one k-point. In gaps over 2 eV the levels moved by 0.3% of the gap on average, the relaxation energies by 1.5% of their mean and the barriers by 5% of theirs. In narrower gaps those were 1.3%, 7% and 27%, the last mostly in a few cases. Cross-sections typically moved under twofold, but at worst by over 10⁵ (in Ge). By the later, fuller set of those repeats, about one in nine distances between the minima, and one in seven Huang–Rhys factors, moved by 10% or more. Searching 26 crossings in all coordinates changed their barriers by about 20% of their mean, and lowered 5 by over 0.1 eV. In a small cell, VASP's HSE06 repeated 172 sums of the two relaxation energies to 0.3% of their mean in the wider gaps, and to 0.5% in the narrower. In one more it ended in another electronic state, and was 55% higher. A barrier that rests on an extended curve is rough. Searching 47 defects again, with three times the random moves, found a state that was over 0.1 eV lower at 5 of their 154 stable charges (3%), all in oxides.", "definitions": "Q is the mass-weighted distance along the straight line from the higher charge's minimum (x = 0) to the lower's (x = 1). A charge's relaxation energy is its energy at the other's structure above its own minimum. Its phonon energy is from the cell's curvature along Q about that minimum, and its Huang–Rhys factor counts the phonons in its relaxation. A barrier on the curves is the least classical energy at which the two states meet, with the carrier at its band's edge. Tunnelling or a crossing off the line can make a real activation energy far lower, and a repulsive centre's field adds to it. Marcus's is (released − λ)²/4λ, for the mean relaxation energy λ, where the two are within twofold. A capture is inverted if it releases more than the final charge's relaxation energy. Light's energies are vertical ones, between the level and that band's edge. They're given where they lie in the gap and both charges keep the carrier on the defect, and don't show that it glows. A width is at half height, for a Gaussian. It takes one vibration along the line for all those in the cell, and so is narrower than they would give wherever soft and stiff ones both take part. A cross-section is for direct capture by many phonons alone, into one final structure, and is the coefficient over √(3kT/m), with the density-of-states mass. It leaves out capture through excited or hydrogen-like states, other vibrations, Auger capture and light, so a real one can be far larger. The carrier is taken to be in its band, though many oxides trap holes by themselves. A host's atom between the sites, with an empty site beside it, has sometimes just swung aside by about 1 Å, with its bonds whole. A small v is a vacancy.", "notes_with_values_in_HSE06_unless_they_name_another_method": ["Some of these results are doubtful; see the notes after them."], "band_gap_eV": {"HSE06": 2.86, "DD-r²SCAN": 3.99, "HISS": 4.05, "r²SCAN": 1.78}, "level_above_valence_band_eV": {"HSE06": 0.17, "DD-r²SCAN": 0.84, "HISS": 0.84}, "distance_between_the_minima_u½Å": {"HSE06": 3.72, "DD-r²SCAN": 3.87, "HISS": 3.98}, "longest_move_of_an_atom_Å": {"HSE06": 0.27, "DD-r²SCAN": 0.28, "HISS": 0.28}, "part_of_each_relaxation_energy_from_ions_beyond_the_cell_eV": 0.28, "states": [{"charge": 2, "net_spin_μB": 1, "structure_in_HSE06": "One V lies on a 6-fold site of Sn, with 6 O at 1.73 to 2.25 Å.", "relaxation_is_a_rough_one_from_an_extended_curve_in": "HSE06 and DD-r²SCAN", "relaxation_energy_eV": {"HSE06": 1.25, "DD-r²SCAN": 1.42, "HISS": 1.54}, "phonon_energy_meV": {"HSE06": 26, "DD-r²SCAN": 27, "HISS": 28}, "Huang_Rhys_factor": {"HSE06": 40.0, "DD-r²SCAN": 45.0, "HISS": 49.0}}, {"charge": 1, "net_spin_μB": 0, "structure_in_HSE06": "One V lies on a 6-fold site of Sn, with 6 O at 1.76 to 2.03 Å.", "relaxation_energy_eV": {"HSE06": 1.27, "DD-r²SCAN": 1.35, "HISS": 1.42}, "phonon_energy_meV": {"HSE06": 26, "DD-r²SCAN": 27, "HISS": 27}, "Huang_Rhys_factor": {"HSE06": 41.0, "DD-r²SCAN": 44.0, "HISS": 46.0}}], "electron_capture": {"reaction": "V_Sn(+2) + e⁻ → V_Sn(+1)", "centre": "attractive", "energy_released_eV": {"HSE06": 2.69, "DD-r²SCAN": 3.15, "HISS": 3.21}, "Marcus's_barrier_eV": {"HSE06": 0.4, "DD-r²SCAN": 0.56, "HISS": 0.5}, "emitted_light_eV": {"HSE06": 1.41, "DD-r²SCAN": 1.79, "HISS": 1.78}, "its_width_at_0_K_eV": {"HSE06": 0.49, "DD-r²SCAN": 0.5, "HISS": 0.51}, "doubts_on_the_cross_section": "The coupling along the line is very weak, as it is where symmetry forbids it, so other vibrations, or a band just past the edge, may carry the capture. An attractive centre often captures much faster through its hydrogen-like states.", "direct_multiphonon_cross_section_at_300_K_cm²": {"HSE06": "under 1e-24", "DD-r²SCAN": "under 1e-24", "HISS": "under 1e-24"}, "in_HSE06": {"coupling_eV_per_u½Å": 0.0001, "coupling_taken_at": "V_Sn(+2)", "Sommerfeld_factor_at_300_K": 14.0}}, "hole_capture": {"reaction": "V_Sn(+1) + h⁺ → V_Sn(+2)", "centre": "repulsive", "energy_released_eV": {"HSE06": 0.17, "DD-r²SCAN": 0.84, "HISS": 0.84}, "barrier_rests_on_an_extended_curve_in": "HSE06 and DD-r²SCAN", "barrier_on_the_curves_eV": {"DD-r²SCAN": 0.06, "HISS": 0.09}, "Marcus's_barrier_eV": {"HSE06": 0.23, "DD-r²SCAN": 0.05, "HISS": 0.07}, "absorbed_light_that_frees_the_carrier_eV": {"HSE06": 1.45, "DD-r²SCAN": 2.19, "HISS": 2.27}, "direct_multiphonon_cross_section_at_300_K_cm²": {"HSE06": 2.4e-21, "DD-r²SCAN": 3.7e-18, "HISS": 1.6e-18}, "its_range_among_the_hybrids_in_decades": 3.2, "in_HSE06": {"coupling_eV_per_u½Å": 0.048, "coupling_taken_at": "V_Sn(+2)", "Sommerfeld_factor_at_300_K": 0.00067, "coefficient_at_300_K_cm³_per_s": 2.4e-14, "cross_section_cm²": {"150 K": "under 1e-24", "450 K": 8.3e-20}, "its_activation_energy_near_300_K_eV": 0.26}}, "agreement_between_methods": {"the_level_lies": {"in the gap's lower half": "HSE06, DD-r²SCAN and HISS"}, "the_lower_barrier_on_the_curves_is": {"the hole's": "HSE06, DD-r²SCAN and HISS"}, "the_electron's_capture_is": {"inverted": "HSE06, DD-r²SCAN and HISS"}, "the_hole's_capture_is": {"not inverted": "HSE06, DD-r²SCAN and HISS"}, "range_of_λ_among_the_hybrids_as_percent_of_its_mean": 16}, "atoms_in_HSE06": {"orbital_that_takes_the_carrier": "By Löwdin's projections at x = 0.5 and one k-point, which can make like atoms differ, it has 74% on O6 (mostly p), and 2% on the half of the atoms that is furthest from the defect.", "bonds_and_near_distances_that_change_most_Å_from_+2_to_+1": ["O6–V1 2.247 → 1.942", "O1–V1 1.729 → 1.938", "Sn1–O6 2.205 → 2.115", "Sn2–O6 2.205 → 2.115", "O5–V1 1.954 → 2.032", "O4–V1 1.953 → 2.031"], "columns": "atom | place at x = 0, in Å from the defect's middle | move to x = 1, in Å | moments at x = 0 and 1, in μB | Bader charges likewise", "nearest_atoms": ["V1 | 0.00 0.00 0.00 | 0.15 0.22 0.00 | -0.01 0.00 | 2.47 2.49", "O1 | -1.17 -1.27 0.00 | 0.05 0.03 0.00 | 0.00 0.00 | -1.11 -1.23", "O2 | -0.64 0.97 -1.37 | 0.02 0.03 -0.01 | 0.01 0.00 | -1.14 -1.11", "O3 | -0.64 0.97 1.37 | 0.02 0.03 0.01 | 0.01 0.00 | -1.14 -1.11", "O4 | 1.11 -0.74 -1.42 | 0.02 -0.01 -0.06 | 0.02 0.00 | -1.22 -1.26", "O5 | 1.11 -0.74 1.42 | 0.02 -0.01 0.06 | 0.02 0.00 | -1.22 -1.26", "O6 | 1.64 1.54 0.00 | -0.03 -0.03 0.00 | 0.86 0.00 | -0.74 -1.23", "Sn1 | 2.69 2.57 -1.64 | -0.08 -0.08 0.06 | 0.01 0.00 | 2.63 2.63", "Sn2 | 2.69 2.57 1.64 | -0.08 -0.08 -0.06 | 0.01 0.00 | 2.63 2.63"]}, "curves_in_HSE06": {"columns": "x | Q in u½Å | the cell's energy in eV above its own minimum, of V_Sn(+2) | of V_Sn(+1). Brackets mark a point that the curve leaves out, as one charge's electrons are changing their state there or before it, and a dash one that wasn't obtained.", "points": ["-1.31 | -4.87 | 2.636 | 5.754", "-1.00 | -3.73 | 1.430 | 4.142", "-0.69 | -2.56 | 0.626 | 2.852", "-0.36 | -1.35 | 0.162 | 1.830", "0.00 | 0.00 | 0.000 | 0.992", "0.25 | 0.93 | 0.068 | 0.569", "0.50 | 1.86 | 0.256 | 0.261", "0.75 | 2.79 | (0.512) | 0.068", "1.00 | 3.72 | (0.579) | 0.000", "1.36 | 5.07 | (0.739) | 0.168", "1.67 | 6.22 | (1.191) | 0.640", "1.96 | 7.28 | (1.976) | 1.446", "2.23 | 8.28 | (3.163) | 2.653"]}, "host_crystal": {"primitive_cell_Å": ["0.0000 0.0000 3.2007", "4.7596 0.0000 0.0000", "0.0000 4.7596 0.0000"], "supercell_matrix": [[-2, 2, -1], [2, -1, -2], [-2, -2, 1]], "nearest_image_Å": 12.4, "means_over_directions_in_r²SCAN": {"optical_permittivity": 4.12, "static_permittivity": 11.2, "mean_longitudinal_optical_phonon_meV": 79}, "masses_of_one_band_and_valley_in_HSE06": {"electron": {"density_of_states": 0.23, "harmonic_mean": 0.23}, "hole": {"density_of_states": 1.4, "harmonic_mean": 1.4}}}, "notes_on_the_results": {"notes_with_values_in_HSE06_unless_they_name_another_method": ["In HSE06 the carrier changes its orbital on the defect between the minima. The curves keep to one orbital, so barriers beyond that change are less sure.", "In r²SCAN a carrier spread over the cell on relaxing, so there are no values."]}, "run_times": ["HSE06 relaxation and search for lower electronic states in our DFT code, 3 runs (120 atoms): 19 to 25 s each on one H100.", "HSE06 in our DFT code: both charges' relaxations, the points of both curves, and the searches for lower electronic states (120 atoms): 144 s on one H100.", "HSE06 relaxation of the perfect supercell, and band edges in the primitive cell, in our DFT code (120 atoms): 16 s on one H200.", "HSE06 electron–phonon couplings with the band edges in our DFT code (120 atoms): 69 s on one H100.", "DD-r²SCAN in our DFT code: both charges' relaxations, the points of both curves, and the searches for lower electronic states (120 atoms): 199 s on one H100.", "DD-r²SCAN relaxation of the perfect supercell, and band edges in the primitive cell, in our DFT code (120 atoms): 12 s on one H200.", "HISS in our DFT code: both charges' relaxations, the points of both curves, and the searches for lower electronic states (120 atoms): 181 s on one H100.", "HISS relaxation of the perfect supercell, and band edges in the primitive cell, in our DFT code (120 atoms): 22 s on one H200.", "r²SCAN in our DFT code: both charges' relaxations, the points of both curves, and the searches for lower electronic states (120 atoms): 526 s on 32 vCPUs (AMD EPYC 9755).", "r²SCAN relaxation of the perfect supercell, and band edges in the primitive cell, in our DFT code (120 atoms): 14 s on 32 vCPUs (Intel Xeon)."]}